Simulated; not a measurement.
{"material": "Hf0.5Zr0.5O2 with Sr on 3.12% of the cation sites and compensating vacancies on 1.56% of the O sites, as a (111) film at +1% biaxial strain", "wanted": "its permittivity, stiffness and piezoelectric constants", "series": ["Hf0.5Zr0.5O2 with 1 Sr on cation sites and 1 anion vacancy, in a cell of 32 formula units, as a (111) film: the strain changes", "Fluorite oxides with 1 Sr on cation sites and 1 anion vacancy, in a cell of 32 formula units, as a (111) film at +1% strain: the host changes", "Hf0.5Zr0.5O2 with 1 X on cation sites and 1 anion vacancy, in a cell of 32 formula units, as a (111) film at +1% strain: the element X changes"], "method": "Plane-wave PAW DFT in our DFT code, at 0 K, in a neutral periodic cell of 32 formula units, Zr16Hf15SrO63, with a smooth cutoff centred at 570 eV (510 in HSE06). Structures were searched with the learned potential PET-MAD, and relaxed on the forces of r²SCAN+rVV10. The cations are in one fixed quasi-random arrangement. Vacancies and guest anions are on the lowest sites that a search of each stress-free phase found. The search for the tetragonal phase leans against forms in which Hf and Zr lose their eighth bond, so such a form can lie lower. The film is a bulk cell with no surfaces, whose plane is held at this strain from the same composition's stress-free polar phase (positive is tensile). It can stretch and shear out of that plane. The other phases are clamped to that plane, each in the lowest of the orientations that fit it best. One that wasn't found may last in an orientation that fits less well. Values in r²SCAN, PBEsol and LDA are each relaxed again in that functional, on its own lattice. Gaps are between the last filled and the first empty level on four k-points that include Γ, after a search for lower electronic states, and HSE06's are on the r²SCAN+rVV10 structures. Optical permittivities and Born charges are by perturbation theory, on k-points that our DFT code refines. The ions' harmonic response, the stiffness and the Berry phases are by finite differences on the k-point (¼, ¼, ¼).", "definitions": "Permittivities are relative and at fixed strain, stiffnesses are at fixed field, and piezoelectric constants are the proper ones. All are those of one domain, with no part from moving walls, hopping defects or a change of phase. Axes 1, 2 and 3 are x, y and z, which lie along or near each cell's a, b and c. In the polar phase a is the long axis, and c points along the polarisation as counted from the fluorite structure. The tetragonal phase has a cell like the fluorite's, and its fourfold axis is that of its largest shift, which is usually a. d33f is along the normal of the film, with the plane across it clamped. A mean is a third of the trace. Stiffnesses are the slopes of the stress in the strained state, and C13 is that of σ3. The effective polar frequency is that at which one vibration with all the Born charges' strength would give the ions' part of the permittivity. The shifts are means along axis 3, for a field or a strain along it, and linearity is tested only there. Coordinations are Hoppe's effective ones.", "known_errors": ["Mean errors of r²SCAN+rVV10 against measurements at room temperature, with marks that were set beforehand: monoclinic and polar fluorites' static permittivity, 17% on 4 values (mark 25%); bulk yttria-stabilised zirconia's static permittivity, 21% on 4 values (mark 20%) and 44% on 1 change with doping, which misses; doped tetragonal and cubic films' static permittivity, 41% on 6 values (mark 25%), which misses; yttria-stabilised zirconia's optical permittivity, 9% on 1 value (mark 10%).", "For HfO2 and its alloys alone, the sizes were off by these amounts: static permittivity −31 to +145% (8 values).", "For ZrO2 and its alloys alone, the sizes were off by these amounts: static permittivity −11 to +27% (6 values); optical permittivity +9% (1 value).", "Laboratories differ by up to about half on these permittivities. Stiffnesses, piezoelectric constants, strained films and uncompensated vacancies weren't checked against measurements.", "Against denser k-meshes, in one or two doped cells, the semilocal permittivities, stiffnesses and e33 moved by 0.2% at most, and the shears' e by under 2%, but the one k-point splits tetragonal HfO2's two equal principal values by up to 6%.", "In 16 polar cells VASP, along our DFT code's patterns of shifts, differed on average by 2.9% in the ions' part of ε33, 3.7% in e33 and 0.6% in C33.", "In 3 doped hafnias, the standard deviation between two or three quasi-random arrangements was 0 to 2% in the monoclinic phase's mean static permittivity, 1 to 5% in the polar one's, 18 to 39% in the tetragonal one's and 7 to 43% in e33.", "In 5 doped zirconias, the standard deviation between two or three quasi-random arrangements was 0 to 1% in the monoclinic phase's mean static permittivity, 1 to 10% in the polar one's, 2 to 7% in the tetragonal one's and 3 to 32% in e33."], "doubts": ["Some of these results are doubtful; see the notes after them."], "phases": {"polar orthorhombic (Pca2₁)": {"mean_static_permittivity": {"r²SCAN+rVV10": 24.1, "r²SCAN": 25.0, "PBEsol": 25.5, "LDA": 23.9}, "static_permittivity_normal_to_the_film": {"r²SCAN+rVV10": 23.6, "r²SCAN": 24.4, "PBEsol": 25.0, "LDA": 23.5}, "static_permittivity_11_22_33": {"r²SCAN+rVV10": [20.9, 25.5, 25.9], "r²SCAN": [21.5, 26.7, 26.9], "PBEsol": [22.2, 27.5, 26.8], "LDA": [20.9, 25.6, 25.2]}, "mean_optical_permittivity": {"r²SCAN+rVV10": 4.84, "r²SCAN": 4.81, "PBEsol": 5.26, "LDA": 5.27}, "e33_C_per_m2": {"r²SCAN+rVV10": -1.37, "r²SCAN": -1.26, "PBEsol": -1.28, "LDA": -1.43}, "e31_C_per_m2": {"r²SCAN+rVV10": -1.7, "r²SCAN": -2.05, "PBEsol": -1.62, "LDA": -1.17}, "e32_C_per_m2": {"r²SCAN+rVV10": -1.73, "r²SCAN": -1.74, "PBEsol": -1.63, "LDA": -1.57}, "e15_C_per_m2": {"r²SCAN+rVV10": -0.3, "r²SCAN": -0.38, "PBEsol": -0.3, "LDA": -0.19}, "e24_C_per_m2": {"r²SCAN+rVV10": 0.61, "r²SCAN": 0.59, "PBEsol": 0.65, "LDA": 0.69}, "d33f_pm_per_V": {"r²SCAN+rVV10": -1.99, "r²SCAN": -2.28, "PBEsol": -1.83, "LDA": -1.4}, "C11_C22_C33_GPa": {"r²SCAN+rVV10": [344, 371, 370], "r²SCAN": [317, 370, 371], "PBEsol": [332, 358, 357], "LDA": [371, 377, 371]}, "C23_C13_C12_GPa": {"r²SCAN+rVV10": [119, 102, 130], "r²SCAN": [118, 91, 118], "PBEsol": [117, 102, 128], "LDA": [125, 121, 149]}, "C44_C55_C66_GPa": {"r²SCAN+rVV10": [86, 78, 112], "r²SCAN": [84, 72, 107], "PBEsol": [80, 73, 106], "LDA": [85, 82, 116]}, "gap_eV": {"r²SCAN+rVV10": 4.04, "r²SCAN": 4.08, "PBEsol": 3.58, "LDA": 3.55, "HSE06": 5.15}, "lattice_constants_A": {"r²SCAN+rVV10": [5.283, 5.068, 5.103], "r²SCAN": [5.299, 5.08, 5.118], "PBEsol": [5.273, 5.063, 5.095], "LDA": [5.226, 5.025, 5.053]}, "what_explains_them_in_r²SCAN+rVV10": {"angles_deg": [90.7, 90.7, 90.7], "volume_per_cation_site_A3": 34.15, "density_g_per_cm3": 7.951, "by_element": {"Sr": {"coordination": 6.3, "bond_A": 2.449, "bader_charge_e": 1.59, "mean_born_charge_e": 2.64, "shift_against_O_pm_per_MV_per_cm": 0.88, "shift_against_O_pm_per_percent_of_strain": -2.37}, "Hf": {"coordination": 6.7, "bond_A": 2.134, "bader_charge_e": 2.73, "mean_born_charge_e": 5.23, "shift_against_O_pm_per_MV_per_cm": 0.85, "shift_against_O_pm_per_percent_of_strain": -0.99}, "Zr": {"coordination": 6.6, "bond_A": 2.148, "bader_charge_e": 2.69, "mean_born_charge_e": 5.29, "shift_against_O_pm_per_MV_per_cm": 0.92, "shift_against_O_pm_per_percent_of_strain": -1.06}, "O": {"coordination": 3.3, "bond_A": 2.142, "bader_charge_e": -1.36, "mean_born_charge_e": -2.63}}, "mean_stress_in_the_plane_GPa": 3.4, "anions'_mean_polar_shift_A": 0.272, "vacancies'_and_guest_anions'_sites": [{"what": "anion vacancy", "bonded_sites": ["Hf", "Sr", "Zr"], "nearest_dopant_A": 2.0}], "effective_polar_frequency_per_cm": 293, "ions'_part_of_the_permittivity_33": {"linear": 21.2, "between fields of ±1 MV/cm": 21.2}, "with_the_ions_clamped": {"e33_C_per_m2": 0.59, "C33_GPa": 417}, "ions'_part_of_e33_C_per_m2": {"linear": -1.96, "between strains of ±0.5%": -1.97}}}, "tetragonal (P4₂/nmc)": {"orientation": "It has its fourfold axis at about 55° to the film's normal.", "mean_static_permittivity": {"r²SCAN+rVV10": 45.7, "r²SCAN": 42.9, "PBEsol": 44.2, "LDA": 42.5}, "static_permittivity_normal_to_the_film": {"r²SCAN+rVV10": 38.0, "r²SCAN": 41.6, "PBEsol": 38.6, "LDA": 34.1}, "static_permittivity's_principal_values": {"r²SCAN+rVV10": [20.5, 47.7, 69.0], "r²SCAN": [20.9, 52.8, 55.2], "PBEsol": [22.5, 48.0, 62.2], "LDA": [21.7, 42.2, 63.5]}, "mean_optical_permittivity": {"r²SCAN+rVV10": 4.87, "r²SCAN": 4.84, "PBEsol": 5.3, "LDA": 5.32}, "gap_eV": {"r²SCAN+rVV10": 4.54, "r²SCAN": 4.56, "PBEsol": 4.03, "LDA": 4.01, "HSE06": 5.69}, "lattice_constants_A": {"r²SCAN+rVV10": [5.205, 5.092, 5.093], "r²SCAN": [5.224, 5.104, 5.106], "PBEsol": [5.19, 5.087, 5.088], "LDA": [5.135, 5.048, 5.048]}, "share_of_Hf_and_Zr_with_eight_bonds_of_those_that_vacancies_allow": {"r²SCAN+rVV10": 0.74, "r²SCAN": 0.59, "PBEsol": 0.74, "LDA": 0.77}, "what_explains_them_in_r²SCAN+rVV10": {"angles_deg": [90.5, 91.7, 91.3], "volume_per_cation_site_A3": 33.72, "density_g_per_cm3": 8.052, "by_element": {"Sr": {"coordination": 7.4, "bond_A": 2.486, "bader_charge_e": 1.6, "mean_born_charge_e": 2.59, "shift_against_O_pm_per_MV_per_cm": 2.22}, "Hf": {"coordination": 6.5, "bond_A": 2.133, "bader_charge_e": 2.73, "mean_born_charge_e": 5.26, "shift_against_O_pm_per_MV_per_cm": 2.23}, "Zr": {"coordination": 6.5, "bond_A": 2.149, "bader_charge_e": 2.69, "mean_born_charge_e": 5.38, "shift_against_O_pm_per_MV_per_cm": 2.41}, "O": {"coordination": 3.3, "bond_A": 2.146, "bader_charge_e": -1.36, "mean_born_charge_e": -2.66}}, "mean_stress_in_the_plane_GPa": 1.2, "anions'_mean_tetragonal_shift_along_a_b_c_A": [0.27, 0.01, 0.02], "vacancies'_and_guest_anions'_sites": [{"what": "anion vacancy", "bonded_sites": ["Hf", "Hf", "Sr", "Zr"], "nearest_dopant_A": 2.0}], "effective_polar_frequency_per_cm": 203, "ions'_part_of_the_permittivity_33": {"linear": 53.4, "between fields of ±1 MV/cm": 56.1}}}, "monoclinic (P2₁/c)": {"orientation": "It has its long axis (when stress-free) at about 55° to the film's normal, its twofold axis at about 55° to the film's normal and the normal within its obtuse angle.", "mean_static_permittivity": {"r²SCAN+rVV10": 19.9, "r²SCAN": 20.2, "PBEsol": 20.7, "LDA": 19.6}, "static_permittivity_normal_to_the_film": {"r²SCAN+rVV10": 21.5, "r²SCAN": 21.9, "PBEsol": 22.2, "LDA": 20.9}, "static_permittivity's_principal_values": {"r²SCAN+rVV10": [17.6, 20.3, 21.8], "r²SCAN": [17.5, 21.0, 22.2], "PBEsol": [17.9, 21.4, 22.7], "LDA": [17.4, 20.0, 21.4]}, "mean_optical_permittivity": {"r²SCAN+rVV10": 4.85, "r²SCAN": 4.82, "PBEsol": 5.27, "LDA": 5.28}, "gap_eV": {"r²SCAN+rVV10": 4.06, "r²SCAN": 4.15, "PBEsol": 3.6, "LDA": 3.51, "HSE06": 5.15}, "lattice_constants_A": {"r²SCAN+rVV10": [5.104, 5.307, 4.945], "r²SCAN": [5.126, 5.318, 4.957], "PBEsol": [5.098, 5.304, 4.934], "LDA": [5.046, 5.266, 4.896]}, "what_explains_them_in_r²SCAN+rVV10": {"angles_deg": [89.7, 94.7, 90.0], "volume_per_cation_site_A3": 33.37, "density_g_per_cm3": 8.136, "by_element": {"Sr": {"coordination": 5.8, "bond_A": 2.413, "bader_charge_e": 1.59, "mean_born_charge_e": 2.68, "shift_against_O_pm_per_MV_per_cm": 0.77}, "Hf": {"coordination": 6.6, "bond_A": 2.118, "bader_charge_e": 2.71, "mean_born_charge_e": 5.18, "shift_against_O_pm_per_MV_per_cm": 0.53}, "Zr": {"coordination": 6.5, "bond_A": 2.131, "bader_charge_e": 2.67, "mean_born_charge_e": 5.25, "shift_against_O_pm_per_MV_per_cm": 0.57}, "O": {"coordination": 3.3, "bond_A": 2.123, "bader_charge_e": -1.35, "mean_born_charge_e": -2.61}}, "mean_stress_in_the_plane_GPa": -5.0, "vacancies'_and_guest_anions'_sites": [{"what": "anion vacancy", "bonded_sites": ["Hf", "Sr", "Zr"], "nearest_dopant_A": 2.1}], "effective_polar_frequency_per_cm": 336, "ions'_part_of_the_permittivity_33": {"linear": 15.5, "between fields of ±1 MV/cm": 15.5}}}}, "changes": {"from": "Hf0.5Zr0.5O2 with Sr on 3.12% of the cation sites and compensating vacancies on 1.56% of the O sites, as a (111) film at 0% biaxial strain", "the polar phase's static permittivity normal to the film": {"r²SCAN+rVV10": 0.2, "r²SCAN": 0.2, "PBEsol": 0.2, "LDA": 0.2, "methods_agree_on_the_sign": "too close to tell"}, "the polar phase's e33, in C/m²": {"r²SCAN+rVV10": 0.12, "r²SCAN": 0.06, "PBEsol": 0.11, "LDA": 0.18, "methods_agree_on_the_sign": "yes"}, "the polar phase's d33 with its plane clamped, in pm/V": {"r²SCAN+rVV10": 0.62, "r²SCAN": 0.59, "PBEsol": 0.69, "LDA": 0.78, "methods_agree_on_the_sign": "yes"}, "the tetragonal phase's static permittivity normal to the film, with its fourfold axis at about 55° to the film's normal": {"r²SCAN+rVV10": -22.7, "r²SCAN": 3.0, "PBEsol": -16.1, "LDA": -10.0, "methods_agree_on_the_sign": "no", "note": "In at least one method the other case's tetragonal cell is far from its pure phase."}}, "r²SCAN+rVV10_structure_of_the_polar_phase": {"cell_A": [[10.565, -0.057, -0.071], [-0.064, 10.136, -0.071], [-0.064, -0.057, 10.205]], "fractional_positions": {"Sr": "0.0006 0.0104 0.0027", "Hf": "0.9816 0.9887 0.5015; 0.0146 0.7573 0.2491; 0.9808 0.4952 0.5030; 0.0148 0.2609 0.7428; 0.7332 0.7585 0.5007; 0.7295 0.2554 0.4996; 0.5173 0.7565 0.7493; 0.5152 0.7577 0.2492; 0.4882 0.4938 0.9986; 0.4823 0.4908 0.4977; 0.5160 0.2577 0.7475; 0.2637 0.9879 0.2541; 0.2357 0.7548 0.0002; 0.2315 0.7577 0.5006; 0.2520 0.2621 0.9878", "Zr": "0.0131 0.7591 0.7526; 0.9841 0.4853 0.9978; 0.0075 0.2663 0.2682; 0.7670 0.9910 0.7495; 0.7655 0.9899 0.2514; 0.7395 0.7608 0.0017; 0.7639 0.4911 0.7511; 0.7641 0.4947 0.2488; 0.7305 0.2562 0.0004; 0.4845 0.9871 0.9999; 0.4822 0.9875 0.5017; 0.5128 0.2570 0.2500; 0.2635 0.9861 0.7545; 0.2660 0.4953 0.7457; 0.2639 0.4926 0.2461; 0.2353 0.2544 0.4980", "O": "0.8632 0.8532 0.8702; 0.8827 0.8549 0.6235; 0.8650 0.8553 0.3785; 0.8773 0.8439 0.1328; 0.9336 0.5872 0.8224; 0.8169 0.5920 0.5711; 0.9323 0.5900 0.3243; 0.8159 0.5848 0.0671; 0.8647 0.3513 0.8742; 0.8827 0.3570 0.6235; 0.8616 0.3564 0.3779; 0.8884 0.3540 0.1274; 0.9255 0.0975 0.7938; 0.8119 0.0863 0.5566; 0.9367 0.0876 0.3157; 0.8067 0.0998 0.0815; 0.6139 0.8928 0.8762; 0.6321 0.8907 0.6247; 0.6129 0.8908 0.3760; 0.6321 0.8940 0.1256; 0.6817 0.6579 0.8192; 0.5671 0.6568 0.5703; 0.6816 0.6591 0.3213; 0.5683 0.6584 0.0740; 0.6135 0.3943 0.8735; 0.6328 0.3915 0.6242; 0.6126 0.3935 0.3758; 0.6342 0.3926 0.1244; 0.6756 0.1567 0.8215; 0.5651 0.1569 0.5728; 0.6788 0.1588 0.3220; 0.5560 0.1597 0.0703; 0.3686 0.8519 0.8761; 0.3818 0.8542 0.6272; 0.3633 0.8527 0.3759; 0.3864 0.8575 0.1261; 0.4344 0.5923 0.8224; 0.3181 0.5916 0.5692; 0.4314 0.5894 0.3187; 0.3174 0.5857 0.0684; 0.3697 0.3584 0.8674; 0.3860 0.3552 0.6199; 0.3609 0.3570 0.3695; 0.3883 0.3582 0.1190; 0.4238 0.0967 0.8276; 0.3144 0.0894 0.5736; 0.4289 0.0902 0.3233; 0.2931 0.0890 0.0735; 0.1276 0.8797 0.8708; 0.1304 0.8951 0.6235; 0.1134 0.8920 0.3776; 0.1439 0.8742 0.1349; 0.1809 0.6506 0.8251; 0.0691 0.6576 0.5744; 0.1828 0.6553 0.3258; 0.0732 0.6425 0.0807; 0.1196 0.3896 0.8754; 0.1344 0.3924 0.6230; 0.1128 0.3987 0.3767; 0.1327 0.3507 0.1219; 0.1696 0.1500 0.8347; 0.0651 0.1618 0.5649; 0.1767 0.1559 0.3182"}}, "notes_on_the_results": {"doubts": ["In every method the tetragonal cell has distorted with the cell's own period, and only 59 to 77% of the Hf and Zr that could have eight bonds keep them. That can halve its permittivity."]}, "run_times": ["one phase's search with PET-MAD, and its r²SCAN+rVV10 relaxations in our DFT code, 3 runs (95 atoms): 459 to 1,059 s each on 4 vCPUs (AMD EPYC).", "one phase's search with PET-MAD, and its r²SCAN+rVV10 relaxations in our DFT code, 3 runs (95 atoms): 551 to 1,806 s each on 8 vCPUs (AMD EPYC).", "one phase's r²SCAN+rVV10 relaxations in our DFT code as a clamped film, with starts and steps from PET-MAD, 3 runs (95 atoms): 317 to 989 s each on 8 vCPUs (Intel Xeon).", "r²SCAN+rVV10 relaxations and responses to fields and strains, for 3 phases, in our DFT code (95 atoms): 5,269 s on 16 vCPUs (Intel Xeon).", "the phases relaxed again in r²SCAN, in our DFT code, with steps from PET-MAD (95 atoms): 467 s on 8 vCPUs (Intel Xeon).", "r²SCAN relaxations and responses to fields and strains, for 3 phases, in our DFT code (95 atoms): 1,383 s on 16 vCPUs (AMD EPYC).", "the phases relaxed again in PBEsol, in our DFT code, with steps from PET-MAD (95 atoms): 247 s on 8 vCPUs (Intel Xeon).", "PBEsol relaxations and responses to fields and strains, for 3 phases, in our DFT code (95 atoms): 1,513 s on 16 vCPUs (AMD EPYC).", "the phases relaxed again in LDA, in our DFT code, with steps from PET-MAD (95 atoms): 175 s on 8 vCPUs (AMD EPYC).", "LDA relaxations and responses to fields and strains, for 3 phases, in our DFT code (95 atoms): 1,829 s on 16 vCPUs (Intel Xeon).", "HSE06 single points in our DFT code, with a search for lower electronic states (95 atoms): 1,202 s on 16 vCPUs (Intel Xeon)."]}